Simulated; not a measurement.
{"material": "amorphous C₆₂H₃₈ at 2.084 g/cm³", "family": "covalent amorphous films", "design": {"base": "C", "second": "H", "second_percent": 38, "third": null, "third_percent": 0, "fourth": null, "fourth_percent": 0, "packing": 81}, "nominal_atomic_percent": {"C": 62.0, "H": 38.0}, "method": "One cell of this glass, which learned potentials quenched from the melt and DFT then relaxed. One cell's values scatter about the glass's. Springs hindered gas molecules from forming while it was hot, and where there is Si they also hinder any O from bonding to C or H. The density is an input. So fast a quench leaves far more dangling bonds than a real film has, and the composition may really crystallise or unmix. VASP then calculated the cells in r²SCAN+rVV10 at one k-point, without spin. A cell counts as relaxed if no force is over 0.15 eV/Å. A learned potential proposes how the ions follow a strain or a field, and directions in which it slides are pinned. That can leave one cell's modulus a fifth too high. The moduli are Voigt's averages, an upper bound. Neighbours are counted within 0.4 Å of the sum of their covalent radii but not across four-membered rings, and their means are over the atoms other than hydrogen. The mean bond length averages each kind of bond's median, and leaves out bonds to hydrogen. The formation energy is from the elements' crystals and molecules, whose runs had their own cutoff and k-meshes, with no correction. The electrons' responses are plain r²SCAN's. The spectrum is of independent electrons on a finer mesh, with the empty bands raised by HSE06's shift. The index is at 633 nm, from ε∞ in a finite field, with that spectrum's dispersion. A defect's absorption can pull a cell's index below √ε∞.", "check_against_measurements": {"summary": "Against measurements on deposited films, at their measured densities, this method's mean error, and its root-mean-square error in a change, were: Young's modulus 15% high and 31% (9 cases, and 4 with no value); index 31% high and 76% (10 cases, and 7 with no value); dielectric constant κ 4% low and 23% (13 cases, and 1 with no value). Over amorphous materials of all sorts, they were 1% high and 2% for 50 bond lengths, and 1% high and 13% for 53 coordination numbers. The index did no better than predicting no change. No formation energy or thermal conductivity was compared.", "properties": {"Young's modulus": {"bar": "missed, with an error in a change of 31%, against a bar of 22% and 143% for predicting no change", "least_change_taken_as_resolved": "37%"}, "dielectric constant κ": {"bar": "missed, with an error in a change of 23%, against a bar of 15% and 40% for predicting no change", "least_change_taken_as_resolved": "27%"}, "mean bond length": {"bar": "missed, with an error in a change of 2.7% among films, against a bar of 2% and 22% for predicting no change", "least_change_taken_as_resolved": "4%"}, "mean coordination number": {"bar": "missed, with an error in a change of 13% (15% among films), against a bar of 10% and 69% for predicting no change", "least_change_taken_as_resolved": "17%"}}, "failed": {"refractive index": "an error in a change of 76%, against a bar of 3.5% and 18% for predicting no change"}}, "atoms_in_the_cell": {"C": 85, "H": 52}, "density_g_per_cm3": 2.084, "youngs_modulus_gpa": 191.915, "mean_coordination": 3.412, "mean_bond_length_angstrom": 1.479, "formation_energy_ev_per_atom": 0.191, "pressure_gpa": 12.321, "bulk_modulus_gpa": 156.386, "shear_modulus_gpa": 74.072, "electronic_dielectric_constant": 6.428, "hse06_gap_between_levels_at_gamma_ev": 1.808, "failures": [], "structure_from_the_learned_potential": {"cubic_cell_side_angstrom": 9.492, "positions_angstrom": {"C": [[0.952, 7.231, 2.563], [4.019, 2.507, 2.464], [4.98, 9.253, 1.696], [2.901, 0.432, 3.297], [6.647, 2.954, 6.486], [6.533, 7.666, 0.291], [0.309, 0.125, 6.301], [8.944, 7.563, 8.906], [4.587, 3.445, 1.4], [4.255, 5.687, 6.631], [0.369, 6.725, 8.427], [2.015, 2.604, 5.649], [2.292, 5.79, 0.89], [4.356, 6.796, 7.449], [9.324, 7.493, 1.822], [8.474, 4.898, 7.479], [0.646, 2.425, 0.912], [1.547, 3.46, 0.479], [4.892, 0.441, 7.132], [4.953, 4.005, 5.136], [9.314, 2.624, 2.046], [5.515, 2.952, 7.195], [8.585, 1.731, 7.625], [5.851, 4.295, 1.733], [0.057, 8.284, 0.561], [0.718, 7.403, 3.974], [7.829, 6.844, 3.727], [5.403, 6.207, 4.156], [9.256, 4.44, 5.196], [3.755, 4.523, 7.183], [7.419, 2.116, 3.561], [4.99, 0.368, 8.599], [6.907, 3.902, 0.719], [7.408, 3.35, 4.11], [6.775, 6.221, 4.415], [5.632, 5.867, 1.72], [4.307, 3.363, 6.407], [6.276, 8.977, 1.009], [0.612, 1.165, 0.324], [2.371, 3.401, 8.861], [0.268, 5.335, 8.028], [1.695, 0.043, 3.715], [3.391, 2.134, 6.003], [2.637, 9.155, 6.819], [3.114, 5.68, 4.492], [2.375, 6.829, 2.011], [8.415, 5.353, 6.06], [1.46, 8.959, 6.001], [1.219, 0.835, 8.504], [3.731, 6.834, 8.674], [2.606, 0.476, 8.191], [6.934, 6.652, 1.333], [3.081, 4.519, 8.423], [0.024, 3.742, 2.827], [8.347, 0.473, 1.925], [7.315, 8.961, 2.263], [7.691, 0.992, 5.505], [0.982, 4.628, 2.511], [8.885, 6.794, 5.915], [6.232, 0.568, 9.418], [3.763, 0.379, 9.19], [7.501, 7.677, 8.606], [3.875, 0.367, 1.135], [9.265, 0.206, 0.904], [4.835, 6.261, 2.923], [7.684, 1.92, 6.597], [4.496, 5.493, 5.146], [3.022, 5.743, 9.175], [8.743, 0.163, 5.384], [3.47, 0.898, 6.861], [4.072, 9.41, 3.902], [3.156, 1.263, 2.086], [8.329, 1.73, 2.501], [6.522, 3.853, 5.253], [1.613, 4.637, 1.273], [3.366, 5.998, 3.011], [7.858, 7.444, 2.339], [6.737, 1.058, 4.336], [6.518, 9.243, 3.555], [8.589, 4.176, 3.858], [7.019, 5.326, 5.582], [9.005, 7.044, 4.488], [0.212, 0.858, 7.521], [5.128, 9.25, 3.095], [1.66, 8.359, 4.648]], "H": [[4.98, 7.607, 7.133], [4.609, 3.531, 4.239], [3.862, 1.806, 5.074], [5.11, 9.003, 6.61], [8.176, 7.473, 6.377], [7.027, 2.829, 0.704], [1.35, 1.789, 5.414], [8.437, 3.829, 7.518], [0.783, 0.471, 3.338], [5.769, 1.413, 4.682], [0.447, 4.783, 8.937], [8.807, 9.07, 4.492], [6.208, 4.038, 2.722], [2.914, 7.723, 1.704], [0.354, 6.952, 6.379], [1.103, 5.43, 3.197], [7.188, 6.858, 7.973], [6.583, 4.209, 9.219], [2.667, 7.969, 4.601], [1.379, 7.045, 8.606], [0.756, 4.853, 5.066], [4.846, 2.135, 3.06], [4.145, 9.199, 4.953], [1.134, 8.273, 0.403], [6.667, 8.441, 4.268], [8.279, 5.137, 3.457], [7.123, 0.615, 8.814], [1.076, 5.067, 7.349], [2.403, 2.537, 8.243], [1.581, 3.182, 6.457], [8.515, 2.35, 8.503], [3.362, 3.066, 3.131], [5.61, 1.117, 6.721], [6.384, 5.651, 6.407], [9.357, 3.478, 5.681], [5.599, 7.362, 9.345], [4.803, 2.863, 0.507], [3.738, 7.738, 9.256], [2.222, 1.591, 1.687], [2.56, 6.401, 5.066], [3.244, 8.266, 6.839], [7.352, 8.558, 7.977], [5.392, 2.509, 8.165], [7.638, 5.256, 8.064], [2.557, 4.759, 4.568], [7.601, 5.95, 0.859], [7.894, 4.306, 0.912], [6.125, 1.524, 0.429], [4.995, 6.01, 0.855], [2.039, 3.217, 4.758], [3.818, 4.118, 1.08], [3.322, 5.007, 2.572]]}}, "structure_relaxed_by_dft": {"cubic_cell_side_angstrom": 9.492, "positions_angstrom": {"C": [[0.881, 7.148, 2.504], [4.038, 2.585, 2.521], [4.946, 9.262, 1.768], [2.867, 0.487, 3.35], [6.692, 2.942, 6.527], [6.486, 7.699, 0.284], [0.408, 0.142, 6.273], [8.91, 7.573, 8.862], [4.601, 3.454, 1.399], [4.213, 5.655, 6.638], [0.376, 6.786, 8.36], [2.088, 2.591, 5.654], [2.269, 5.751, 0.89], [4.269, 6.794, 7.43], [9.254, 7.444, 1.788], [8.52, 4.93, 7.483], [0.603, 2.384, 0.891], [1.509, 3.426, 0.459], [4.877, 0.423, 7.271], [4.946, 3.943, 5.191], [9.272, 2.599, 2.02], [5.572, 2.943, 7.258], [8.717, 1.736, 7.602], [5.856, 4.323, 1.708], [0.002, 8.252, 0.551], [0.647, 7.308, 3.912], [7.758, 6.797, 3.714], [5.35, 6.154, 4.163], [9.236, 4.434, 5.185], [3.758, 4.495, 7.218], [7.407, 2.092, 3.59], [5.031, 0.541, 8.72], [6.9, 3.967, 0.658], [7.39, 3.327, 4.124], [6.725, 6.186, 4.423], [5.588, 5.874, 1.706], [4.335, 3.31, 6.503], [6.252, 8.99, 1.051], [0.595, 1.095, 0.348], [2.308, 3.421, 8.821], [0.35, 5.401, 7.923], [1.665, 9.464, 3.599], [3.408, 2.064, 6.144], [2.784, 9.054, 6.361], [3.072, 5.632, 4.513], [2.329, 6.786, 2.006], [8.403, 5.357, 6.055], [1.545, 8.88, 5.873], [1.323, 0.778, 8.572], [3.661, 6.867, 8.656], [2.696, 0.684, 8.407], [6.877, 6.667, 1.309], [3.057, 4.527, 8.439], [0.004, 3.711, 2.818], [8.319, 0.442, 1.949], [7.283, 8.937, 2.302], [7.734, 0.98, 5.547], [1.003, 4.555, 2.53], [8.835, 6.811, 5.89], [6.284, 0.64, 0.051], [3.814, 0.599, 9.336], [7.451, 7.714, 8.583], [3.895, 0.472, 1.26], [9.23, 0.166, 0.918], [4.783, 6.228, 2.935], [7.745, 1.908, 6.618], [4.457, 5.433, 5.159], [2.983, 5.752, 9.179], [8.822, 0.176, 5.399], [3.383, 0.737, 7.041], [4.069, 9.479, 3.961], [3.15, 1.369, 2.192], [8.305, 1.703, 2.509], [6.522, 3.826, 5.288], [1.614, 4.577, 1.28], [3.314, 5.949, 3.021], [7.797, 7.417, 2.333], [6.757, 1.03, 4.392], [6.51, 9.223, 3.616], [8.567, 4.156, 3.846], [6.995, 5.295, 5.605], [8.943, 7.003, 4.455], [0.333, 0.865, 7.48], [5.111, 9.248, 3.172], [1.617, 8.254, 4.509]], "H": [[4.889, 7.591, 7.077], [4.595, 3.429, 4.321], [3.915, 1.677, 5.262], [5.182, 8.94, 6.904], [8.096, 7.479, 6.332], [7.037, 2.895, 0.599], [1.384, 1.81, 5.41], [8.454, 3.86, 7.562], [0.77, 0.361, 3.143], [5.793, 1.381, 4.761], [0.628, 4.862, 8.813], [8.862, 9.074, 4.508], [6.234, 4.063, 2.69], [2.865, 7.69, 1.707], [0.305, 7.004, 6.345], [1.156, 5.334, 3.235], [7.098, 6.925, 7.924], [6.552, 4.306, 9.171], [2.622, 7.864, 4.399], [1.374, 7.134, 8.569], [0.734, 4.848, 5.033], [4.876, 2.2, 3.1], [4.214, 9.379, 5.014], [1.082, 8.23, 0.398], [6.67, 8.416, 4.33], [8.241, 5.097, 3.423], [7.184, 0.693, 8.942], [1.114, 5.184, 7.172], [2.268, 2.627, 8.119], [1.634, 3.268, 6.372], [8.66, 2.358, 8.486], [3.417, 3.201, 3.173], [5.518, 1.076, 6.707], [6.372, 5.626, 6.441], [9.352, 3.472, 5.681], [5.543, 7.416, 9.333], [4.826, 2.815, 0.547], [3.689, 7.781, 9.232], [2.222, 1.692, 1.766], [2.536, 6.361, 5.105], [3.475, 8.288, 6.058], [7.331, 8.629, 7.986], [5.489, 2.522, 8.246], [7.732, 5.334, 8.106], [2.5, 4.72, 4.607], [7.53, 5.963, 0.812], [7.897, 4.364, 0.838], [6.209, 1.561, 0.629], [4.94, 6.017, 0.846], [2.23, 3.129, 4.719], [3.827, 4.107, 1.038], [3.25, 4.957, 2.592]]}}, "run_times": ["melt and quenches on learned NEPs in LAMMPS, and an anneal on PET-MAD-S 1.6, 6 runs (136 to 137 atoms): 8,360 to 8,798 s each on 4 vCPUs (AMD EPYC).", "r²SCAN+rVV10 relaxation in VASP, 6 runs (136 to 137 atoms): 298 to 541 s each on 16 vCPUs (AMD EPYC, Intel Xeon).", "r²SCAN response to a field in VASP, with no result, 2 runs: 2,312 to 3,628 s each on 16 vCPUs (AMD EPYC, Intel Xeon).", "r²SCAN+rVV10 elastic constants in VASP, 6 runs (136 to 137 atoms): 654 to 1,258 s each on 16 vCPUs (AMD EPYC, Intel Xeon).", "HSE06 levels in VASP, 4 runs (136 to 137 atoms): 48 to 93 s each on 16 vCPUs (AMD EPYC, Intel Xeon).", "r²SCAN optical spectrum in VASP, 4 runs (136 to 137 atoms): 237 to 426 s each on 16 vCPUs (AMD EPYC, Intel Xeon).", "r²SCAN response to a field in VASP, 2 runs (137 atoms): 815 to 1,288 s each on 16 vCPUs (AMD EPYC).", "r²SCAN+rVV10 force constants in VASP (137 atoms): 936 s on 16 vCPUs (AMD EPYC).", "r²SCAN+rVV10 force constants in VASP, with no result: 425 s on 16 vCPUs (Intel Xeon)."]}